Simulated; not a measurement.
{"formula": "Fe2Co", "space_group": "C2/m", "property": "electric field gradients and quadrupole couplings", "method": {"name": "r²SCAN", "program": "dft", "known_error": "In our tests on 74 crystals, none a known magnet or with a U, 83 quadrupole couplings lay typically 10% from the measured ones, but small ones can be far off, and in four salts with nearly degenerate d orbitals Fe's Mössbauer splittings were mostly 1.6 to 3 times too large."}, "notes": ["The gradients are for atoms at rest. Vzz is the tensor's principal value of largest size. A coupling is the size of eQVzz/h, for the isotope's tabulated quadrupole moment Q (Stone, IAEA, INDC(NDS)-0833, 2021). A site's number counts its element's sites in the structure's order.", "The gradients are those of the magnetic state, whose order, uneven filling of the orbitals or slight distortion can give a site a gradient or an asymmetry that the structure's symmetry forbids. Where it makes a site's atoms differ, the largest is given. An NQR line leaves out the hyperfine field of that order, which would split it.", "The remaining notes are on the crystal's structure and ground state.", "r²SCAN puts the magnetic metals Cr, Fe and Co too low in energy beside many of their compounds, so one that has been made can seem unstable, most of all where that element is among its competing phases.", "r²SCAN can give a metal moments that are too large, or that the real one lacks, and can choose the wrong order."], "caution": "Some of these results are doubtful; see the notes after them.", "structure": {"cell": {"a": 8.969, "b": 2.834, "c": 5.709, "beta": 108.42}, "sites": [["Fe", "4i", 0.0012, 0, 0.2455], ["Fe", "4i", 0.3313, 0, 0.4124], ["Co", "4i", 0.3325, 0, 0.9175]], "relaxed_in": "r²SCAN", "starting_structure": "a calculated one from the Alexandria database"}, "values": {"sites": {"Fe1": {"Vzz_1e21_V_per_m2": 0.45, "asymmetry": 0.18}, "Fe2": {"Vzz_1e21_V_per_m2": 1.46, "asymmetry": 0.24}, "Co": {"Vzz_1e21_V_per_m2": -1.43, "asymmetry": 0.24, "Vzz_axis": "at 36° to its shortest bond (to Fe)", "isotope": "59Co", "quadrupole_coupling_size_MHz": 14.5, "highest_NQR_line_MHz": 3.09}}}, "ground_state": {"method": "r²SCAN", "program": "dft", "energy_above_hull_meV_per_atom": 32, "magnetic_order": "ferromagnetic"}, "notes_on_the_results": {"notes": ["By Löwdin's projections, Co's d orbitals hold 7.75 electrons, and dxy + dx²−y² − (dxz + dyz)/2 − dz² is −0.04, with z along the axis of Vzz. These counts move charge from anions to cations, so they compare only between sites with like neighbours, and to about 0.03 electron. A positive imbalance makes Vzz more positive, but uneven p orbitals, which aren't counted, often outweigh it.", "At Fe1 and Fe2, a coarser mesh of k-points may change the gradient by up to a quarter, or by 0.04 × 10²¹ V/m² where it is small.", "The remaining notes are on the crystal's structure and ground state.", "Another structure of this formula, one from Alexandria in space group Cmmm, lies 30 meV per atom below the crystal."]}, "run_times": {"this_property": ["r²SCAN single point with electric field gradients, 2 runs (6 atoms, spin-polarised): 60 s (2,940 k-points) and 88 s (6,075 k-points) on 16 vCPUs (AMD EPYC).", "r²SCAN single point (6 atoms, 1,152 k-points, spin-polarised): 25 s on 16 vCPUs (AMD EPYC).", "Together these used 46 vCPU-minutes."]}}